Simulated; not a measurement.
{"formula": "CdSc2Se4", "space_group": "Fd-3m", "property": "point defect", "of": {"defect": "F on Se's site"}, "method": {"name": "r²SCAN+rVV10 supercell at one k-point, searched from several starting structures in PBEsol, corrected for its size, and set against HSE06's band edges", "program": "VASP 6.6.1, with our DFT code for the band edges and the permittivity, and pydefect 0.10.1 for the correction"}, "notes": ["Charges from +1 to −1 were calculated, in a supercell of 56 atoms whose images lie 11.2 Å apart. There, at one mean-value k-point, away from Γ, VASP relaxed eleven defect structures with PBEsol, and then, with r²SCAN+rVV10, the best at each charge that the defect held. A relaxation stops, often at its first step in the second functional, once it is predicted to gain under 4 meV more in the first or 8 meV in the second, and that gain is counted. One that runs out of steps may have up to 50 meV left. The size correction (after Kumagai and Oba) uses a static permittivity of 15.5.", "F₂ is taken as no richer than at 1000 K and 1 bar, and all else is at 0 K.", "Only the nearest neighbours are listed, so longer bonds may be left out."], "caution": "Some of these results are doubtful; see the notes after them.", "structure": {"origin_choice": 2, "cell": {"a": 11.229}, "sites": [["Cd", "8a", 0.125, 0.125, 0.125], ["Sc", "16d", 0.5, 0.5, 0.5], ["Se", "32e", 0.2596, 0.2596, 0.2596]], "relaxed_in": "r²SCAN+rVV10", "starting_structure": "a calculated one from the Materials Project"}, "values": {"host_band_gap_eV": 1.36, "stable_charges": [1, 0], "transition_levels": [{"charges": "+1/0", "above_valence_band_eV": 1.34, "below_conduction_band_eV": 0.01, "kind": "shallow donor"}], "formation_energy_with_fermi_level_at_valence_band_top_eV": {"+1": 0.12, "0": 1.46}, "formation_energy_with_fermi_level_in_mid_gap_eV": 0.8, "growth_for_these_energies": {"favours_the_defect": "most", "chemical_potentials_from_elements_at_0_K_eV": {"F": -4.8, "Se": -1.47}, "in_equilibrium_with": ["elemental Cd", "solid Sc₂Se₃ from the Materials Project", "solid ScF₃ from the Materials Project"]}}, "ground_state": {"method": "r²SCAN+rVV10", "program": "our DFT code", "energy_above_hull_meV_per_atom": 0, "magnetic_order": "none"}, "notes_on_the_results": {"notes": ["Aligned by the mean electrostatic potential, HSE06's valence-band top lies 0.23 eV below r²SCAN+rVV10's, and its conduction-band bottom 0.27 eV above r²SCAN+rVV10's, whose gap is 0.86 eV with the supercell's settings. Unless it is said below, a deep level stays put while those edges move, so its depth changes by that edge's shift.", "The level (+1/0) is shallow: no deeper state of its electron was found by a search that began in PBEsol, and a hydrogen-like model with a calculated band mass of 0.25 free-electron masses binds it by roughly 0.014 eV.", "At a charge of +1, it has 2 Sc at 2.10 Å, where Se had 1 Cd at 2.62 Å and 3 Sc at 2.70 Å (of which 1 Cd is now 3.84 Å away and 1 Sc is now 3.30 Å away), and lies 0.8 Å off the site.", "At a charge of −1 the extra electrons spread widely from each of the search's usual starting structures that settled in PBEsol, whose conduction band lies too low. So four distorted starting structures were relaxed again at a k-point where that band lies 0.71 eV higher. None gave a settled structure with those electrons localised in the gap. A DX centre isn't ruled out.", "The remaining notes are on the crystal's structure and ground state.", "At its size, the gap in r²SCAN+rVV10 is typically 20 to 40% too narrow, by our tests, and can be under half the real one."], "on_the_method": {"known_error": "Twenty donors' levels were 0.15 eV from measured ones on average, but the seven deeper than 0.1 eV were 0.4 off and the worst 1.4; formation energies were 0.5 eV off for Schottky and Frenkel pairs, nearly all in halides, and a like calculation of neutral oxygen vacancies was 0.8 eV off."}}, "run_times": {"this_property": ["Our DFT code, r²SCAN single point, 2 runs (14 atoms): 6 s (3×3×3 k-mesh) and 10 s (5×5×5 k-mesh) on 4 vCPUs (AMD EPYC).", "Our DFT code, r²SCAN single point with band energies, 2 runs (14 atoms, 4×4×4 k-mesh): 10 s (bands at 2 k-points) and 20 s (bands at 32 k-points) on 4 vCPUs (AMD EPYC).", "Our DFT code, HSE06 single point (14 atoms, 4×4×4 k-mesh): 33 s on 16 vCPUs (AMD EPYC 9R45).", "Our DFT code, r²SCAN single point with band energies (14 atoms, 4×4×4 k-mesh, bands at 4 k-points): 5 s on 4 vCPUs (AMD EPYC 9R45).", "Our DFT code, r²SCAN DFPT Γ-point phonons, permittivity and Born charges with their ground state (14 atoms, 4×4×4 k-mesh, 6×6×6 k-mesh for the density and further k-points of its own for the field's response): 2.4 min on 4 vCPUs (Intel Xeon 6975P-C).", "pydefect, finite-size charge corrections, 9 runs: 2 to 3 s each on 4 vCPUs, summing to 19 s.", "Its runs, timed or not, include those on the perfect crystal, and any on an element, but not those behind its hull of competing phases."]}}